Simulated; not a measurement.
{"formula": "CaZrZn2", "space_group": "P4/mmm", "property": "electric field gradients and quadrupole couplings", "method": {"name": "r²SCAN", "program": "dft", "known_error": "In our tests on 74 crystals, 83 quadrupole couplings of various elements lay typically 10% from the measured ones, and within 25% four times in five, though small ones can be far off."}, "notes": ["The gradients are for atoms at rest. Vzz is the tensor's principal value of largest size. A coupling is the size of eQVzz/h, for the isotope's tabulated quadrupole moment Q (Stone, IAEA, INDC(NDS)-0833, 2021)."], "caution": "Some of these results are doubtful; see the notes after them.", "values": {"sites": {"Ca": {"Vzz_1e21_V_per_m2": -2.42, "asymmetry": 0.0, "isotope": "43Ca", "quadrupole_coupling_size_MHz": 2.39, "highest_NQR_line_MHz": 0.513}, "Zr": {"Vzz_1e21_V_per_m2": 9.1, "asymmetry": 0.0, "isotope": "91Zr", "quadrupole_coupling_size_MHz": 38.7, "highest_NQR_line_MHz": 11.6}, "Zn": {"Vzz_1e21_V_per_m2": 1.64, "asymmetry": 0.0, "Vzz_axis": "along c (towards a neighbouring Zn)", "isotope": "67Zn", "quadrupole_coupling_size_MHz": 4.84, "highest_NQR_line_MHz": 1.45}}}, "structure": {"cell": {"a": 3.458, "c": 6.994}, "sites": [["Ca", "1a", 0, 0, 0], ["Zr", "1b", 0, 0, 0.5], ["Zn", "2h", 0.5, 0.5, 0.2879]], "relaxed_in": "r²SCAN", "starting_structure": "a calculated one from the Alexandria database"}, "ground_state": {"method": "r²SCAN", "program": "dft", "energy_above_hull_meV_per_atom": 50, "magnetic_order": "none"}, "notes_on_the_results": {"notes": ["At Ca and Zr, a coarser mesh of k-points may change the gradient by up to a quarter, or by 0.04 × 10²¹ V/m² where it is small."]}, "run_times": {"this_property": ["r²SCAN single point with electric field gradients (4 atoms, 11,638 k-points): 14 s on 16 vCPUs (AMD EPYC).", "r²SCAN single point with electric field gradients (4 atoms, 4,624 k-points): 21 s on 4 vCPUs (AMD EPYC).", "Together these used 5.1 vCPU-minutes."]}}